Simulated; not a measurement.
{"formula": "TlSr2NbO6", "space_group": "P2_1/c", "property": "refractive index and optical absorption", "method": {"name": "r²SCAN by independent particles, moved to HSE06's gap, without excitons, local fields, phonons or spin–orbit coupling", "program": "dft", "known_error": "In our tests on 54 crystals with direct gaps over 1.2 eV, it missed the refractive index measured below the gap by 3% on average, while Abbe numbers were about a quarter too high, and absorption near the edge was often only half the measured."}, "notes": ["If p, d or f levels of Tl form a band edge, spin–orbit coupling mixes them, which can brighten a weak or forbidden transition, though not one that parity forbids.", "The onsets share the error of HSE06's gap. In our tests on 25 oxides of early transition metals to which it gave 2 to 4 eV, HSE06 missed the measured gap, mostly an edge of absorption, by 0.4 eV on average, and was usually too wide.", "The remaining notes are on the crystal's structure and ground state.", "The gap in r²SCAN is typically 20 to 30% too narrow, by our tests."], "structure": {"cell": {"a": 5.784, "b": 5.892, "c": 10.04, "beta": 125.1}, "sites": [["Tl", "2a", 0, 0, 0], ["Sr", "4e", 0.2585, 0.0424, 0.749], ["Nb", "2d", 0.5, 0, 0.5], ["O", "4e", 0.1815, 0.0275, 0.2661], ["O", "4e", 0.265, 0.6928, 0.0414], ["O", "4e", 0.3581, 0.2251, 0.0479]], "relaxed_in": "r²SCAN", "starting_structure": "a calculated one from the Alexandria database"}, "values": {"refractive_index_at_long_wavelengths": 2.14, "electronic_permittivity": 4.58, "refractive_index_at_589_nm": 2.21, "refractive_index_at_589_nm_by_polarisation": {"at 53° from c": 2.21, "at 18° from a": 2.22, "along b": 2.22}, "birefringence_at_long_wavelengths": 0.01, "birefringence_at_589_nm": 0.012, "abbe_number": 21, "onset_of_direct_absorption_at_1_per_μm_eV": 4.0, "onset_above_band_gap_eV": 0.48, "onset_of_direct_absorption_at_10_per_μm_eV": 4.37, "direct_absorption_at_589_nm_per_μm": 0, "efficiency_of_an_ideal_solar_cell_0.5_μm_thick_by_direct_absorption_percent": 0.0}, "ground_state": {"method": "r²SCAN", "program": "dft", "energy_above_hull_meV_per_atom": 0, "magnetic_order": "none"}, "notes_on_the_results": {"notes": ["Every transition is moved up by 0.98 eV, which makes the least direct gap 3.88 eV, as in HSE06. The band gap in HSE06 is 3.51 eV, and without phonons nothing is absorbed between the two.", "The transition across r²SCAN's least direct gap, at Γ, is forbidden or nearly so: its Kane energy 2|p|²/m is under 0.01 eV. The first transition at that point whose mean Kane energy is 1 eV or more lies 0.47 eV higher.", "The polarisations' onsets lie close together: their spread, from where one reaches 1 per μm to where all do, is 0.03 eV.", "Up to 11 eV, the mean ε₂, smoothed by 0.1 eV, has peaks of 5.8 at 5.4 eV and 6.7 at 6.4 eV."]}, "run_times": {"this_property": ["HSE06 single point with band energies (20 atoms, 36 k-points, bands at 10 k-points): 44 s on 16 vCPUs (Intel Xeon).", "r²SCAN single point with independent-particle optics (20 atoms, 75 k-points, 173 bands, k·p interpolation between the k-points): 98 s on 4 vCPUs (Intel Xeon).", "r²SCAN single point with independent-particle optics (20 atoms, 75 k-points, 1 k-point for the optics, 62 empty bands): 34 s on 4 vCPUs (Intel Xeon).", "Together these used 21 vCPU-minutes."]}}